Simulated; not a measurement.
{"formula": "SiTe2", "space_group": "Ibam", "property": "large polarons", "method": {"name": "r²SCAN+rVV10, by Fröhlich's model and Feynman's solution of it, from the band masses, the Born charges and the vibrations at Γ, with the response to a field in r²SCAN", "program": "dft", "known_error": "In our tests on six simple semiconductors and halides, the electrons' coupling lay within 20% of the value that follows from measurements in five (listed by Devreese, arXiv:cond-mat/0004497) and was half of it in CuCl (whose measured phonon we took from memory), and holes, edges of d or f bands and compounds of Pb, Bi or Po weren't tested."}, "notes": ["Spin–orbit coupling is left out. Where an edge is made of the levels of Te, other than s levels, it can change that carrier's mass severalfold, and the other values change with the mass.", "Masses are in electron masses, at the polar phonons' energy from each band edge, and α is the Fröhlich coupling. The model leaves out short-range forces, which can trap a carrier whatever its α.", "Here k is in the reciprocal vectors of the cell that is given.", "The remaining notes are on the crystal's structure and ground state.", "The ground state's two gaps alone don't show whether spin–orbit coupling has inverted the bands.", "With spin–orbit coupling a gap in r²SCAN+rVV10 is usually too narrow, unless the bands are inverted, so it needn't be nearer the real one than the gap without."], "caution": "Some of these results are doubtful; see the notes after them.", "values": {"electron_frohlich_coupling": 0.21, "electron_polaron_binding_meV": 8.0, "electron_polaron_mass_m_e": 0.39, "hole_frohlich_coupling": null, "hole_polaron_binding_meV": null, "hole_polaron_mass_m_e": null, "mean_longitudinal_polar_phonon_meV": 38}, "structure": {"cell": {"a": 6.791, "b": 9.486, "c": 6.438}, "sites": [["Si", "4a", 0, 0, 0.25], ["Te", "8j", 0.2185, 0.1326, 0]], "relaxed_in": "r²SCAN+rVV10", "starting_structure": "a calculated one from the Alexandria database"}, "ground_state": {"method": "r²SCAN+rVV10", "program": "dft", "energy_above_hull_meV_per_atom": 32, "magnetic_order": "none"}, "notes_on_the_results": {"notes": ["ε∞ is 7.57 and ε₀ is 8.89, and 1/ε∞ − 1/ε₀, as a mean over directions, is 0.0174. The longitudinal polar modes that screen most lie between 41 and 48 meV.", "Electrons, at the zone-boundary point k = (0, 1, 0): the conductivity mass is 0.38, and α uses ⟨√m⟩² = 0.38. Summed over the polar modes, α is 0.21, and with a mean phonon of 38 meV the length √(ħ/2mω) is 16.2 Å. The polaron is bound by 8.0 meV, and its mass is 0.39.", "Holes, at a point near k = (0.7, 0, 0): the conductivity mass is 0.91, and α uses ⟨√m⟩² = 0.92. Summed over the polar modes, α is 0.32, and with a mean phonon of 38 meV the length √(ħ/2mω) is 10.4 Å. The polaron is bound by 12.4 meV, and its mass is 0.96. None of these numbers for the holes counts as a value, since in r²SCAN+rVV10 another valley at Γ, or a flat stretch of the band, lies within 0.05 eV of their edge, and the model leaves that out.", "With so narrow a calculated gap, ε∞ and a light band's mass can be far off, and the polarons' values with them.", "Spin–orbit coupling may invert the bands, and these values, which leave it out, could then be far off.", "The remaining notes are on the crystal's structure and ground state.", "The crystal's relaxation moved far from the starting structure.", "The crystal lies 32 meV per atom above another structure of this formula, one built by analogy with a form of SiS₂, in space group P2_1/c, whose strongest bonds, judged by their lengths, form a three-dimensional network.", "In r²SCAN+rVV10, a gap as narrow as this crystal's is often half the real one, or less."]}, "run_times": {"this_property": ["r²SCAN+rVV10 finite-difference Γ-point phonons with their ground state (6 atoms, 192 k-points): 25 s on 16 vCPUs (AMD EPYC).", "r²SCAN DFPT permittivity and Born charges with their ground state (6 atoms, 192 k-points, further k-points of its own for the field's response): 43 s on 16 vCPUs (AMD EPYC).", "r²SCAN+rVV10 single point with band energies, 5 runs (6 atoms, 5×5×5 k-mesh): from 11 s (bands at 99 k-points) to 26 s (bands at 56 k-points) on 4 vCPUs, summing to 79 s.", "Together these used 23 vCPU-minutes."]}}